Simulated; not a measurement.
{"formula": "Ra2NiWO6", "space_group": "Fm-3m", "property": "effective masses", "method": {"name": "r²SCAN+U without spin–orbit coupling or phonons, as the bare bands' conductivity masses, averaged over each edge's carriers at 300 K", "program": "The DFT code and BoltzTraP2 26.3.1"}, "notes": ["The distance to the next band is the least at one k-point, among the states within 0.1 eV of the edge.", "The masses are averaged over magnetic domains.", "Spin–orbit coupling on its heavy atoms can change the masses markedly.", "The moments are held in their order, which a real crystal may have lost at 300 K. Another order, even of nearly the same energy, can halve or double a heavy mass.", "These masses can depend strongly on the U, and with the same U two codes differed by a quarter in one of our tests. Real carriers in such a crystal may hop as small polarons, which are left out.", "The remaining notes are on the crystal's structure and ground state.", "Nearly all the compounds of Ra from which the hull is built are copies of like elements' compounds, so a missing competing phase is likelier than usual.", "In our tests on oxides of divalent Mn or Ni, the gap in r²SCAN with a U was mostly too narrow, by up to 1.8 eV.", "With spin–orbit coupling a gap in r²SCAN+U is usually too narrow, so it needn't be nearer the real one than the gap without.", "r²SCAN+U can choose the wrong magnetic order, or give one to a crystal that really has none."], "caution": "Some of these results are doubtful; see the notes after them.", "structure": {"cell": {"a": 8.211}, "sites": [["Ra", "8c", 0.25, 0.25, 0.25], ["Ni", "4a", 0, 0, 0], ["W", "4b", 0.5, 0.5, 0.5], ["O", "24e", 0.2639, 0, 0]], "relaxed_in": "r²SCAN+U (U = 2.4 eV on Ni and 3 eV on W)", "starting_structure": "a guess, made by putting other elements into another crystal's structure, with its cell estimated from like compounds, by learned potentials and a fit to DFT's volumes"}, "values": {"electron_mass_mₑ": 2.0, "electron_density_of_states_mass_mₑ": 4.1, "effective_density_of_conduction_states_at_300_K_per_cm3": 2.1e+20, "distance_to_the_next_conduction_band_of_its_spin_eV": 0.07, "hole_mass_mₑ": 3.5, "hole_density_of_states_mass_mₑ": 8.0, "effective_density_of_valence_states_at_300_K_per_cm3": 5.7e+20, "distance_to_the_next_valence_band_of_its_spin_eV": 0.0}, "ground_state": {"method": "r²SCAN+U", "program": "dft", "energy_above_hull_meV_per_atom": 2, "magnetic_order": "antiferromagnetic"}, "notes_on_the_results": {"notes": ["Two bands of one spin meet at the valence top, to within 5 meV.", "The magnetic cell is twice as large as the crystal's primitive cell. That folds the bands, so the next band can be the same one, brought from another wavevector."], "on_the_method": {"known_error": "We have no test on magnets or on bands as narrow as its holes', whose masses depend strongly on the functional and the U, and whose real carriers often hop as small polarons."}}, "run_times": {"this_property": ["r²SCAN+U single point with band energies, 6 runs (20 atoms, 256 k-points, spin-polarised): from 26 s (bands at 1 k-point) to 2.6 min (bands at 320 k-points) on 16 vCPUs, summing to 8.1 min.", "BoltzTraP2, band interpolation and Boltzmann transport (20 atoms, 38 bands, 435 irreducible k-points): 12 s on 4 vCPUs (AMD EPYC).", "Together these used 2.2 vCPU-hours."]}}